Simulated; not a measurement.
{"formula": "SrCu2Ga3", "space_group": "Cmcm", "property": "electric field gradients and quadrupole couplings", "method": {"name": "r²SCAN", "program": "dft", "known_error": "In our tests on 74 crystals, 83 quadrupole couplings of various elements lay typically 10% from the measured ones, and within 25% four times in five, though small ones can be far off."}, "notes": ["The gradients are for atoms at rest. Vzz is the tensor's principal value of largest size. A coupling is the size of eQVzz/h, for the isotope's tabulated quadrupole moment Q (Stone, IAEA, INDC(NDS)-0833, 2021). A site's number counts its element's sites in the structure's order."], "caution": "Some of these results are doubtful; see the notes after them.", "structure": {"cell": {"a": 10.346, "b": 8.117, "c": 5.102}, "sites": [["Sr", "4c", 0, 0.1667, 0.25], ["Cu", "8e", 0.2928, 0, 0], ["Ga", "4c", 0, 0.5727, 0.25], ["Ga", "8g", 0.1923, 0.7751, 0.25]], "relaxed_in": "r²SCAN", "starting_structure": "a calculated one from the Open Quantum Materials Database"}, "values": {"sites": {"Sr": {"Vzz_1e21_V_per_m2": -3.34, "asymmetry": 0.92, "isotope": "87Sr", "quadrupole_coupling_size_MHz": 24.6, "highest_NQR_line_MHz": 3.81}, "Cu": {"Vzz_1e21_V_per_m2": -1.83, "asymmetry": 0.68, "Vzz_axis": "at 40° to its shortest bond (to Ga)", "isotope": "63Cu", "quadrupole_coupling_size_MHz": 9.75, "highest_NQR_line_MHz": 5.24}, "Ga1": {"Vzz_1e21_V_per_m2": -3.34, "asymmetry": 0.08, "isotope": "69Ga", "quadrupole_coupling_size_MHz": 13.8, "highest_NQR_line_MHz": 6.91}, "Ga2": {"Vzz_1e21_V_per_m2": -6.23, "asymmetry": 0.76, "isotope": "69Ga", "quadrupole_coupling_size_MHz": 25.8, "highest_NQR_line_MHz": 14.1}}}, "ground_state": {"method": "r²SCAN", "program": "dft", "energy_above_hull_meV_per_atom": 0, "magnetic_order": "none"}, "notes_on_the_results": {"notes": ["By Löwdin's projections, Cu's d orbitals hold 9.71 electrons, and dxy + dx²−y² − (dxz + dyz)/2 − dz² is −0.01, with z along the axis of Vzz. These counts move charge from anions to cations, so they compare only between sites with like neighbours, and to about 0.03 electron. A positive imbalance makes Vzz more positive, but uneven p orbitals, which aren't counted, often outweigh it.", "At Sr, Ga1 and Ga2, a coarser mesh of k-points may change the gradient by up to a quarter, or by 0.04 × 10²¹ V/m² where it is small.", "Where the asymmetry is near 1, Vzz's sign and axis say little."]}, "run_times": {"this_property": ["r²SCAN single point with electric field gradients, 2 runs (12 atoms): 12 s (432 k-points) and 16 s (840 k-points) on 16 vCPUs (AMD EPYC).", "r²SCAN single point (12 atoms, 432 k-points): 16 s on 16 vCPUs (AMD EPYC).", "Together these used 12 vCPU-minutes."]}}